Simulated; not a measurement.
{"formula": "AcSnRuO6", "space_group": "P-31c", "property": "altermagnetism and spin splitting", "method": {"name": "r²SCAN", "program": "dft", "known_error": "Its classing of a given order agreed with a second analysis for all 137 antiferromagnets in our tests, so it is as sure as the calculated order and structure."}, "notes": ["These values belong to the calculated collinear order, which may well not be the real one, and another order would have others.", "The values leave out spin–orbit coupling.", "The remaining notes are on the crystal's structure and ground state.", "The magnetic orders were compared without spin–orbit coupling, which is strong on Ru, and can change which is lowest.", "r²SCAN can choose the wrong magnetic order, or give one to a crystal that really has none."], "caution": "The crystal's structure or ground state is in some doubt; see the notes after the results.", "values": {"is_altermagnet": false, "largest_spin_moment_within_a_sphere_μB": 1.6}, "structure": {"cell": {"a": 5.326, "c": 10.699}, "sites": [["Ac", "2b", 0, 0, 0], ["Sn", "2c", "1/3", "2/3", 0.25], ["Ru", "2d", "2/3", "1/3", 0.25], ["O", "12i", 0.0153, 0.3817, 0.6464]], "relaxed_in": "r²SCAN", "starting_structure": "a calculated one from the Alexandria database"}, "ground_state": {"method": "r²SCAN", "program": "dft", "energy_above_hull_meV_per_atom": 0, "magnetic_order": "antiferromagnetic"}, "notes_on_the_results": {"notes": ["In the calculated order, spins are opposed in 2/3 of the Ru–Ru pairs at 5.33 Å and in 1/3 at 6.17 Å. The real crystal's pattern can be another.", "It isn't an altermagnet, since a translation takes one spin's atoms to the other's, which makes the two spins' bands the same at every k-point. None of the orders that were searched is one.", "The remaining notes are on the crystal's structure and ground state.", "Without a U, the gap in r²SCAN of a compound with moments on an open d shell can be several times too narrow."]}}